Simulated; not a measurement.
{"formula": "Tb7RhI12", "space_group": "R-3", "property": "self-trapping of a carrier as a small polaron", "of": {"carrier": "hole"}, "method": {"name": "r²SCAN+rVV10 supercell at one k-point, searched from several distortions in PBEsol, with the carrier's self-interaction avoided by taking its energy from an orbital of the distorted, neutral cell and its forces from a run with a twentieth of it, and corrected for the cell's size", "program": "VASP 6.6.1, with our DFT code for the permittivities, and pydefect 0.10.1 for the correction", "known_error": "In 34 cases in oxides and halides, of which only three were free holes, it agreed with measurement on whether a carrier traps itself."}, "notes": ["The values leave out spin–orbit coupling.", "The remaining notes are on the crystal's structure and ground state.", "Tb is calculated as trivalent, with its 4f electrons held in the core, so their moment and levels are left out. Its PAW file is pslibrary's, regenerated with an added f projector that was set by agreement with VASP.", "The ground state's values with spin–orbit coupling are our DFT code's without it, plus the changes that VASP finds in r²SCAN, since our DFT code can't add it with our PAW files that hold 4f electrons in the core."], "caution": "Some of these results are doubtful; see the notes after them.", "structure": {"cell": {"a": 15.436, "c": 10.733}, "sites": [["Tb", "3a", 0, 0, 0], ["Tb", "18f", 0.0442, 0.16, 0.3591], ["Rh", "3b", 0, 0, 0.5], ["I", "18f", 0.016, 0.5876, 0.16], ["I", "18f", 0.0507, 0.1817, 0.8401]], "relaxed_in": "r²SCAN+rVV10", "starting_structure": "a calculated one from the Materials Project"}, "values": {"trapping_energy_eV": null}, "ground_state": {"method": "r²SCAN+rVV10", "program": "our DFT code", "energy_above_hull_meV_per_atom": 0, "magnetic_order_without_4f_moments": "none"}, "notes_on_the_results": {"notes": ["The supercell has 60 atoms, and its images lie 10.7 Å apart. In that cell, at one mean-value k-point, away from Γ, VASP relaxed four starting distortions with PBEsol. In r²SCAN+rVV10, at that k-point, the undistorted cell's highest filled orbital is 79% on Tb, 14% on Rh and 7% on I, counting only what lies within spheres about the atoms. The hole's level is the energy of the highest filled orbital of the distorted, neutral cell.", "Self-trapping energy: not settled, since from one starting structure its level reached the other band edge, which a semilocal gap puts too near, and the method can't follow it there.", "The remaining notes are on the crystal's structure and ground state.", "The ground state's band edges weren't searched for again with spin–orbit coupling, so its gap with that may be too wide.", "In r²SCAN+rVV10, a gap as narrow as this crystal's is often half the real one, or less."]}, "run_times": {"this_property": ["Our DFT code, r²SCAN single point (20 atoms, 3×3×3 k-mesh): 43 s on 4 vCPUs (Intel Xeon).", "Our DFT code, r²SCAN single point (20 atoms, 4×4×4 k-mesh): 16 s on 16 vCPUs (Intel Xeon).", "Our DFT code, r²SCAN single point with band energies, 3 runs (20 atoms, 28 k-points): from 14 s (bands at 15 k-points) to 22 s (bands at 46 k-points) on 16 vCPUs (AMD EPYC), summing to 55 s.", "Our DFT code, r²SCAN DFPT permittivity and Born charges with their ground state (20 atoms, 3×3×3 k-mesh): 8.7 min on 16 vCPUs (AMD EPYC).", "Our DFT code, r²SCAN DFPT Γ-point phonons with their ground state (20 atoms, 3×3×3 k-mesh): 59 min on 16 vCPUs (Intel Xeon)."]}}